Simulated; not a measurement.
{"formula": "Na2DyTmTe4", "space_group": "P2/m", "property": "refractive index and optical absorption", "method": {"name": "r²SCAN+rVV10 by independent particles, moved to HSE06's gap, without excitons, local fields, phonons or spin–orbit coupling", "program": "our DFT code", "known_error": "We have no test with 4f electrons held in the core, and in our tests on 54 other crystals with direct gaps over 1.2 eV, it missed the refractive index measured below the gap by 3% on average."}, "notes": ["If p, d or f levels of Te form a band edge, spin–orbit coupling mixes them, which can brighten a weak or forbidden transition, though not one that parity forbids, and can shrink the spread between polarisations. The 4f electrons of Dy and Tm are held in the core, so every transition from or to them is missing, and the real crystal can absorb light below these onsets.", "The onsets share the error of HSE06's gap. In our tests on six semiconductors with 4f electrons in the core, HSE06's gap was narrower than the measured one, mostly an edge of absorption, by 0.35 eV on average and by up to 0.6.", "The remaining notes are on the crystal's structure and ground state.", "Dy and Tm are calculated as trivalent, with their 4f electrons held in the core, so those moments and levels are left out. Their PAW files are pslibrary's, regenerated with an added f projector that was set by agreement with VASP.", "Tm's empty 4f level may really lie below the conduction band, and narrow the gap.", "The gap in r²SCAN+rVV10 is typically 20 to 30% too narrow, by our tests.", "With spin–orbit coupling a gap in r²SCAN+rVV10 is usually too narrow, so it needn't be nearer the real one than the gap without.", "The ground state's values with spin–orbit coupling are our DFT code's without it, plus the changes that VASP finds in r²SCAN, since our DFT code can't add it with our PAW files that hold 4f electrons in the core."], "caution": "Some of these results are doubtful; see the notes after them.", "structure": {"cell": {"a": 7.552, "b": 4.366, "c": 7.838, "beta": 108.74}, "sites": [["Na", "1a", 0, 0, 0], ["Na", "1e", 0.5, 0.5, 0], ["Dy", "1f", 0, 0.5, 0.5], ["Tm", "1g", 0.5, 0, 0.5], ["Te", "2m", 0.2473, 0, 0.7344], ["Te", "2n", 0.2584, 0.5, 0.2671]], "relaxed_in": "r²SCAN+rVV10", "starting_structure": "a calculated one from the Alexandria database"}, "values": {"refractive_index_at_long_wavelengths": 2.62, "electronic_permittivity": 6.85, "refractive_index_at_589_nm": 2.94, "refractive_index_at_589_nm_by_polarisation": {"perpendicular to the ab plane": 2.73, "along b": 3.04, "along a": 3.04}, "birefringence_at_long_wavelengths": 0.174, "birefringence_at_589_nm": 0.314, "abbe_number": null, "onset_of_direct_absorption_at_1_per_μm_eV": 2.91, "onset_above_band_gap_eV": 1.12, "onset_of_direct_absorption_at_10_per_μm_eV": 2.98, "direct_absorption_at_589_nm_per_μm": 0.031, "efficiency_of_an_ideal_solar_cell_0.5_μm_thick_by_direct_absorption_percent": 4.4}, "ground_state": {"method": "r²SCAN+rVV10", "program": "our DFT code", "energy_above_hull_meV_per_atom": 0, "magnetic_order_without_4f_moments": "none"}, "notes_on_the_results": {"notes": ["Every transition is moved up by 0.34 eV, which makes the least direct gap 1.79 eV, as in HSE06. That is also its band gap.", "The transition across r²SCAN+rVV10's least direct gap, at Γ, is weak: its Kane energy 2|p|²/m is 0.01 eV, as a mean over polarisations. That is summed over the 2 transitions within about 0.03 eV of the lowest. The first transition at that point whose mean Kane energy is 1 eV or more lies 1.13 eV higher.", "Direct absorption that is under 1 per μm, but can still matter in a thick piece, begins at the least direct gap of 1.79 eV.", "Some polarisation reaches 1 per μm at 2.89 eV, and at 3.00 eV all of them do, a spread of 0.11 eV. The first polarisation lies along b and the last perpendicular to the ab plane, 90° apart.", "Up to 9 eV, the mean ε₂, smoothed by 0.1 eV, has peaks of 16 at 3.2 eV and 12 at 5.4 eV.", "Light of 589 nm lies above the direct gap, so the index there is the real part of a complex one, which we haven't tested and which can change fast with the wavelength. The mean index rises by 0.3805 from 656 to 486 nm, for an Abbe number of 5.1, which doesn't count, since the crystal absorbs at or near those wavelengths.", "Sunlight (AM1.5G) offers 19.9 mA/cm² above the band gap of 1.79 eV, of which a film 500 nm thick on a mirror, with no reflection at its front, absorbs 3.3. With only the radiative loss of a perfect absorber with that gap, a film's efficiency would be 4.4%.", "Spin–orbit coupling, which is left out, narrows the least direct gap by an estimated 0.31 eV, and may move the onsets by as much. The absorption at 589 nm could then be much stronger. A solar cell's efficiency could be far from this one.", "The remaining notes are on the crystal's structure and ground state.", "The ground state's band edges weren't searched for again with spin–orbit coupling, so its gap with that may be too wide."]}, "run_times": {"this_property": ["Our DFT code, HSE06 single point with band energies (8 atoms, 54 k-points, bands at 3 k-points): 4.1 min on 16 vCPUs (Intel Xeon).", "Our DFT code, r²SCAN+rVV10 single point with independent-particle optics (8 atoms, 80 k-points, 106 bands, k·p interpolation between the k-points): 2.1 min on 4 vCPUs (Intel Xeon).", "Our DFT code, r²SCAN+rVV10 single point with independent-particle optics (8 atoms, 80 k-points, 1 k-point for the optics, 24 empty bands): 52 s on 4 vCPUs (Intel Xeon).", "Together these used 78 vCPU-minutes."]}}